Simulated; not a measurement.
{"formula": "In2O3", "crystal": "In2O3", "space_group": "Ia-3", "property": "how much a point defect lowers the lattice thermal conductivity", "of": {"defect": "Se on O's site", "site": "48e (0.0954, 0.1402, 0.6321)", "charge": 0, "unpaired_electrons": 0, "guest's_distance_from_that_site_in_r²SCAN_Å": 0.31, "masses_amu": {"Se": 79.0, "O": 16.0}, "1e20_per_cm3_as_percent_of_the_atoms": 0.13}, "series": ["Defects on O's site in In2O3, at a charge of 0, as scatterers of heat", "Se on O's site in In2O3, at each charge, as a scatterer of heat", "Se on O's site in different crystals, at a charge of 0, as a scatterer of heat"], "method": {"programs": "VASP 6.6.1 for the forces, phono3py 4.13 for three-phonon scattering and the Boltzmann equation, FourPhonon 1.3 for four-phonon scattering, and our own scripts for the sum over the three lowest branches, isotope scattering (by Tamura's formula), relaxations, force constants and T-matrix", "steps": ["The defect's spin and starting structure were taken from a separate search of ours in VASP, among several structures. By that search's energies in r²SCAN, set against HSE06's band edges, this is its stable charge for Fermi levels from 1.65 to 2.61 eV above the valence-band top, in a gap of 2.61 eV.", "It was relaxed in r²SCAN in supercells of 80 and 160 sites, and from r²SCAN's structure in HSE06 and in PBEsol in 80, each at that method's own lattice constants. Its distances and stretching constants are given for the large supercell in r²SCAN, and for the small one in the other two.", "In each of those, force constants were calculated for the guest and its first neighbours, and for any far-moved or spin-bearing atoms and their neighbours, by moves of ±0.02 Å, with symmetry used for equivalent atoms. In r²SCAN's small supercell that was done for the nearest 17 atoms, out to about the second neighbours, and every method takes the outer ones' part from there. HSE06 and PBEsol take the change from the small supercell to the large one from r²SCAN. Further out, to about 9 Å, the change in the force constants comes from the defect's strain and the pure crystal's third-order constants.", "Each phonon's rate of scattering is the T-matrix's, which holds to all orders for one defect in an endless crystal (after Mingo and others, 2010). It's averaged over the defect's orientations, multiplied by the concentration, and added to the phonon's other rates. A rate that is given for a frequency is a weighted mean over the phonons within about 12% of it, each scaled to it as the fourth power (or within about 20% and as the square, for the pure crystal's). So near a sharp resonance it can be far from the rate at that very frequency. Mass and bonds interfere, so their separate parts don't add up to the whole. A resonance here is a frequency at which one scattering channel's phase shift rises through an odd multiple of π/2, where that channel scatters as strongly as it can. It may be sharp or very broad, and is counted only if the shift goes on by at least 0.1π before it falls back. The shifts are found with the crystal's spectrum smoothed over about 0.2% of its highest frequency, so a resonance that needs a sharper feature of that spectrum, such as a flat band's edge, isn't counted. In 200 tests on coarser grids of frequencies and wavevectors, 96% gave the same result within 3%. In the others the lowest resonance moved by up to 60%, or was found on only one grid.", "The pure crystal was relaxed in each method, at 0 K and with no thermal expansion. HSE06's was relaxed in r²SCAN with the hybrid's change in the forces and stress added, as found in a supercell of 80 atoms.", "Its harmonic force constants come from moving each atom by ±0.02 Å, in r²SCAN in a supercell of 160 atoms. HSE06's and PBEsol's are those, plus the method's own difference from r²SCAN in 80 atoms. Each supercell has one k-point, away from Γ, and a cutoff of 420 eV. The dipoles' long-range part has VASP's Born charges in PBEsol, and the electronic permittivity in r²SCAN from our DFT code. It's multiplied by 1.06 in HSE06 and 0.88 in PBEsol, as fitted to their distant force constants.", "Its third- and fourth-order constants were fitted to the forces in small, randomly shaken supercells, in r²SCAN and in PBEsol. HSE06 has no fit of its own. It takes r²SCAN's, with the third order multiplied by 1.03, the ratio of the two methods' cubic forces in one shaken supercell.", "The conductivity is the lattice's alone, with three-phonon, four-phonon and natural isotope scattering, and is a mean over directions unless one is named. Relaxation times were summed over a mesh of 343 wavevectors, except in the three lowest branches, which our own script summed over 6,000 distinct ones that crowd towards Γ. There the three- and four-phonon rates are interpolated, with the three-phonon ones near Γ calculated on meshes two and four times as fine. For longer waves than were calculated, both are taken to fall as the square of the frequency. What the full solution of the Boltzmann equation adds to the relaxation times' result was taken from a mesh of 125 wavevectors, and the tunnelling between branches was added."], "known_error": "This method missed our pass mark against measurements at 300 K. For 11 impurities that give few free carriers, r²SCAN's added thermal resistivity is typically off by a factor of 1.6, either way, where the mark was 1.5. The worst three are off by 2.5 to 3, and the conductivity itself typically by 22%. Of 21 pairs of their samples that differ clearly, 15 are in the right order. A twelfth impurity gave no result. No oxide is in that check. The change in the force constants is cut off beyond the nearest atoms, in every method alike. Against r²SCAN's own forces for a frozen sound wave, on ten dopants, that put the bonds' part of the scattering off by about 10% in the middle of the acoustic band, and by a typical factor of 1.5 (2.7 at worst) at the lowest frequencies tested, either way. Against published calculations of 12 defects, r²SCAN's added resistivity is within 40% for nine. For three shallow dopants it's about two to four times smaller than theirs, which we haven't explained."}, "results": {"r²SCAN": {"mean_conductivity_at_300_K_W_per_m_K": {"pure": 12.9, "1e17 per cm³": 12.9, "1e18 per cm³": 12.8, "1e19 per cm³": 12.4, "1e20 per cm³": 10.2, "1e21 per cm³": 5.9}, "defects_per_cm3_that_lower_it_by": {"a tenth": 3.5e+19, "half": 7.4e+20}, "with_1e20_defects_per_cm3": {"fall_at_300_K_percent": 21, "added_thermal_resistivity_at_300_K_m_K_per_kW": 21, "conductivity_at_300_K_with_part_of_the_scattering_W_per_m_K": {"the change of mass alone": 12.5, "the change of the bonds alone": 10.9}, "other_conductivities_W_per_m_K": {"at 200 K": {"pure": 22.4, "with_defects": 15.5}, "at 400 K": {"pure": 9.29, "with_defects": 7.82}, "at 600 K": {"pure": 6.12, "with_defects": 5.48}, "with boundaries that limit free paths to 20 nm, at 300 K": {"pure": 3.85, "with_defects": 3.29}, "with boundaries that limit free paths to 100 nm, at 300 K": {"pure": 6.41, "with_defects": 5.04}, "with boundaries that limit free paths to 1000 nm, at 300 K": {"pure": 10.1, "with_defects": 7.77}}, "below_which_half_of_the_heat_is_carried_by_relaxation_times_at_300_K": {"frequency_THz": {"pure": 1.6}, "free_path_nm": {"pure": 140}}, "mean_scattering_rates_of_phonons_at_300_K_per_ns": {"0.5 THz": {"by_the_defects": 0.048, "by_their_mass_alone": 0.0047, "by_their_bonds_alone": 0.042, "in_the_pure_crystal": 4.0}, "1 THz": {"by_the_defects": 0.87, "by_their_mass_alone": 0.077, "by_their_bonds_alone": 0.69, "in_the_pure_crystal": 14}, "1.5 THz": {"by_the_defects": 7.9, "by_their_mass_alone": 0.43, "by_their_bonds_alone": 4.3, "in_the_pure_crystal": 30}, "2 THz": {"by_the_defects": 68, "by_their_mass_alone": 1.6, "by_their_bonds_alone": 24, "in_the_pure_crystal": 52}, "3 THz": {"by_the_defects": 95, "by_their_mass_alone": 6.3, "by_their_bonds_alone": 78, "in_the_pure_crystal": 110}, "4 THz": {"by_the_defects": 85, "by_their_mass_alone": 10, "by_their_bonds_alone": 77, "in_the_pure_crystal": 190}}}, "lowest_resonance": {"frequency_THz": 2.1}, "the_guest's_neighbours": [{"to": "1 In", "distance_Å": 2.42, "stretching_constant_eV_per_Å2": 12.0}, {"to": "2 In", "distance_Å": 2.5, "stretching_constant_eV_per_Å2": 8.4}, {"to": "1 In", "distance_Å": 2.58, "stretching_constant_eV_per_Å2": 6.3}], "O's_neighbours_in_the_pure_crystal": [{"to": "1 In", "distance_Å": 2.14, "stretching_constant_eV_per_Å2": 6.1}, {"to": "1 In", "distance_Å": 2.19, "stretching_constant_eV_per_Å2": 4.3}, {"to": "1 In", "distance_Å": 2.21, "stretching_constant_eV_per_Å2": 3.6}, {"to": "1 In", "distance_Å": 2.23, "stretching_constant_eV_per_Å2": 3.3}], "principal_stiffnesses_against_moving_that_atom_alone_eV_per_Å2": {"Se": [8.8, 11.2, 24.6], "O in the pure crystal": [8.9, 9.8, 16.5]}}, "HSE06": {"mean_conductivity_at_300_K_W_per_m_K": {"pure": 12.3, "1e17 per cm³": 12.3, "1e18 per cm³": 12.2, "1e19 per cm³": 11.9, "1e20 per cm³": 9.82, "1e21 per cm³": 5.78}, "defects_per_cm3_that_lower_it_by": {"a tenth": 3.7e+19, "half": 8.1e+20}, "with_1e20_defects_per_cm3": {"fall_at_300_K_percent": 20, "added_thermal_resistivity_at_300_K_m_K_per_kW": 20, "conductivity_at_300_K_with_part_of_the_scattering_W_per_m_K": {"the change of mass alone": 12.0, "the change of the bonds alone": 10.5}, "other_conductivities_W_per_m_K": {"at 200 K": {"pure": 21.1, "with_defects": 14.9}, "at 400 K": {"pure": 8.93, "with_defects": 7.57}, "at 600 K": {"pure": 5.99, "with_defects": 5.39}, "with boundaries that limit free paths to 20 nm, at 300 K": {"pure": 3.85, "with_defects": 3.29}, "with boundaries that limit free paths to 100 nm, at 300 K": {"pure": 6.29, "with_defects": 4.98}, "with boundaries that limit free paths to 1000 nm, at 300 K": {"pure": 9.77, "with_defects": 7.58}}, "below_which_half_of_the_heat_is_carried_by_relaxation_times_at_300_K": {"frequency_THz": {"pure": 1.6}, "free_path_nm": {"pure": 130}}, "mean_scattering_rates_of_phonons_at_300_K_per_ns": {"0.5 THz": {"by_the_defects": 0.05, "by_their_mass_alone": 0.0044, "by_their_bonds_alone": 0.045, "in_the_pure_crystal": 4.2}, "1 THz": {"by_the_defects": 0.88, "by_their_mass_alone": 0.072, "by_their_bonds_alone": 0.72, "in_the_pure_crystal": 14}, "1.5 THz": {"by_the_defects": 6.8, "by_their_mass_alone": 0.39, "by_their_bonds_alone": 4.2, "in_the_pure_crystal": 32}, "2 THz": {"by_the_defects": 58, "by_their_mass_alone": 1.4, "by_their_bonds_alone": 21, "in_the_pure_crystal": 55}, "3 THz": {"by_the_defects": 100, "by_their_mass_alone": 6.1, "by_their_bonds_alone": 87, "in_the_pure_crystal": 120}, "4 THz": {"by_the_defects": 88, "by_their_mass_alone": 9.4, "by_their_bonds_alone": 81, "in_the_pure_crystal": 210}}}, "lowest_resonance": {"frequency_THz": 2.2}, "the_guest's_neighbours": [{"to": "1 In", "distance_Å": 2.41, "stretching_constant_eV_per_Å2": 12.2}, {"to": "1 In", "distance_Å": 2.48, "stretching_constant_eV_per_Å2": 9.2}, {"to": "1 In", "distance_Å": 2.5, "stretching_constant_eV_per_Å2": 8.7}, {"to": "1 In", "distance_Å": 2.55, "stretching_constant_eV_per_Å2": 6.9}], "O's_neighbours_in_the_pure_crystal": [{"to": "1 In", "distance_Å": 2.13, "stretching_constant_eV_per_Å2": 5.9}, {"to": "1 In", "distance_Å": 2.18, "stretching_constant_eV_per_Å2": 4.2}, {"to": "1 In", "distance_Å": 2.21, "stretching_constant_eV_per_Å2": 3.4}, {"to": "1 In", "distance_Å": 2.22, "stretching_constant_eV_per_Å2": 3.3}], "principal_stiffnesses_against_moving_that_atom_alone_eV_per_Å2": {"Se": [9.0, 11.7, 25.0], "O in the pure crystal": [9.1, 10.1, 16.7]}}, "PBEsol": {"mean_conductivity_at_300_K_W_per_m_K": {"pure": 12.2, "1e17 per cm³": 12.2, "1e18 per cm³": 12.2, "1e19 per cm³": 11.8, "1e20 per cm³": 9.57, "1e21 per cm³": 5.56}, "defects_per_cm3_that_lower_it_by": {"a tenth": 3.3e+19, "half": 7.2e+20}, "with_1e20_defects_per_cm3": {"fall_at_300_K_percent": 22, "added_thermal_resistivity_at_300_K_m_K_per_kW": 23, "conductivity_at_300_K_with_part_of_the_scattering_W_per_m_K": {"the change of mass alone": 11.9, "the change of the bonds alone": 10.3}, "other_conductivities_W_per_m_K": {"at 200 K": {"pure": 21.1, "with_defects": 14.5}, "at 400 K": {"pure": 8.81, "with_defects": 7.36}, "at 600 K": {"pure": 5.85, "with_defects": 5.21}, "with boundaries that limit free paths to 20 nm, at 300 K": {"pure": 3.67, "with_defects": 3.13}, "with boundaries that limit free paths to 100 nm, at 300 K": {"pure": 6.1, "with_defects": 4.77}, "with boundaries that limit free paths to 1000 nm, at 300 K": {"pure": 9.62, "with_defects": 7.31}}, "below_which_half_of_the_heat_is_carried_by_relaxation_times_at_300_K": {"frequency_THz": {"pure": 1.5}, "free_path_nm": {"pure": 130}}, "mean_scattering_rates_of_phonons_at_300_K_per_ns": {"0.5 THz": {"by_the_defects": 0.055, "by_their_mass_alone": 0.0052, "by_their_bonds_alone": 0.048, "in_the_pure_crystal": 4.2}, "1 THz": {"by_the_defects": 1.0, "by_their_mass_alone": 0.085, "by_their_bonds_alone": 0.81, "in_the_pure_crystal": 14}, "1.5 THz": {"by_the_defects": 11, "by_their_mass_alone": 0.47, "by_their_bonds_alone": 5.4, "in_the_pure_crystal": 31}, "2 THz": {"by_the_defects": 77, "by_their_mass_alone": 1.8, "by_their_bonds_alone": 34, "in_the_pure_crystal": 56}, "3 THz": {"by_the_defects": 91, "by_their_mass_alone": 6.5, "by_their_bonds_alone": 77, "in_the_pure_crystal": 120}, "4 THz": {"by_the_defects": 80, "by_their_mass_alone": 11, "by_their_bonds_alone": 74, "in_the_pure_crystal": 190}}}, "lowest_resonance": {"frequency_THz": 2.0}, "the_guest's_neighbours": [{"to": "1 In", "distance_Å": 2.42, "stretching_constant_eV_per_Å2": 11.5}, {"to": "2 In", "distance_Å": 2.5, "stretching_constant_eV_per_Å2": 8.5}, {"to": "1 In", "distance_Å": 2.57, "stretching_constant_eV_per_Å2": 6.2}], "O's_neighbours_in_the_pure_crystal": [{"to": "1 In", "distance_Å": 2.14, "stretching_constant_eV_per_Å2": 5.8}, {"to": "1 In", "distance_Å": 2.19, "stretching_constant_eV_per_Å2": 4.2}, {"to": "1 In", "distance_Å": 2.21, "stretching_constant_eV_per_Å2": 3.5}, {"to": "1 In", "distance_Å": 2.23, "stretching_constant_eV_per_Å2": 3.3}], "principal_stiffnesses_against_moving_that_atom_alone_eV_per_Å2": {"Se": [7.8, 10.7, 23.1], "O in the pure crystal": [8.4, 9.3, 15.6]}}}, "agreement": "At 300 K, 1e20 of these defects per cm³ lower the mean conductivity by 21% in r²SCAN, 20% in HSE06 and 22% in PBEsol. So the methods agree closely on the added resistivity, whose largest value is 1.10 times the smallest. Beside that of the O that it replaces, the guest's mean stiffness is 27% higher in r²SCAN, 27% higher in HSE06 and 25% higher in PBEsol. In every method the change of the bonds alone scatters more than that of mass. The lowest resonance is at 2.1 THz in r²SCAN, 2.2 THz in HSE06 and 2.0 THz in PBEsol.", "structure": {"host": {"cell_in_Å": {"r²SCAN": {"a": 10.176}, "HSE06": {"a": 10.151}, "PBEsol": {"a": 10.17}}, "sites_in_r²SCAN": [["In", "8a", 0.0, 0.0, 0.0], ["In", "24d", 0.2838, 0.0, 0.25], ["O", "48e", 0.0954, 0.1402, 0.6321]], "starting_structure": "a measured one from the Crystallography Open Database"}, "the_guest's_place_in_r²SCAN_as_fractions_of_the_cell": [0.08, 0.165, 0.623], "nearby_atoms_in_r²SCAN_in_Å_from_the_guest_with_x_along_a_and_y_in_the_plane_of_a_and_b": [["Se", 0.0, 0.0, 0.0], ["In", -0.95, 1.02, 1.97], ["In", -0.83, -1.86, -1.45], ["In", 1.95, 0.62, -1.46], ["In", 1.43, -1.69, 1.32], ["O", -1.88, 2.09, 0.19], ["O", 0.56, -0.73, -2.8], ["O", 0.59, -0.31, 2.99], ["O", 2.99, -0.72, 0.14], ["O", 0.61, -3.06, -0.31], ["O", 0.66, 2.09, -2.3], ["O", -2.27, -0.37, -2.3], ["O", -2.21, -0.7, 2.49], ["O", -2.17, -2.68, 0.14], ["O", 2.9, 2.09, -0.3], ["O", 0.52, 2.52, 2.51]]}, "notes": {"on all the methods": ["These values are for this defect alone, spread at random, with no clusters or precipitates. The higher concentrations may be far more than the crystal can dissolve.", "Spin–orbit coupling is left out.", "In r²SCAN, the added resistivity at 1e20 per cm³ changes by 3.2% without the finest mesh of wavevectors, by relaxation times, and by 1.3% if the second neighbours' own force constants come from the strain alone.", "The pure crystal's own force constants and scattering rates were calculated once beforehand, in 3,267 core-hours, which the runs below leave out."]}, "run_times": ["r²SCAN relaxation in VASP (80 atoms): 994 s on 16 vCPUs (AMD EPYC).", "r²SCAN force constants in VASP, 6 runs (80 atoms): 1,333 to 2,896 s each on 16 vCPUs (AMD EPYC, Intel Xeon).", "the change in the force constants, and the supercell's stability, 4 runs: 2 s each on 4 vCPUs (AMD EPYC, Intel Xeon).", "r²SCAN relaxation in VASP (160 atoms): 1,823 s on 32 vCPUs (Intel Xeon).", "r²SCAN force constants in VASP, 10 runs (160 atoms): 1,922 to 5,663 s each on 32 vCPUs (AMD EPYC, Intel Xeon).", "the T-matrix, and the Boltzmann equation in phono3py, 3 runs: 476 to 657 s each on 16 vCPUs (AMD EPYC).", "the scattering's phase shifts, for any resonances, 3 runs: 86 to 103 s each on 16 vCPUs (AMD EPYC).", "HSE06 relaxation in VASP (80 atoms): 818 s on 32 vCPUs (Intel Xeon).", "HSE06 force constants in VASP, 10 runs (80 atoms): 1,297 to 2,082 s each on 32 vCPUs (AMD EPYC, Intel Xeon).", "PBEsol relaxation in VASP (80 atoms): 257 s on 16 vCPUs (Intel Xeon).", "PBEsol force constants in VASP, 2 runs (80 atoms): 1,256 to 2,471 s each on 16 vCPUs (AMD EPYC)."]}